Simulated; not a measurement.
{"formula": "C15H15FN4O4", "space_group": "P-1", "property": "effective masses", "method": {"name": "r²SCAN+rVV10 without spin–orbit coupling or phonons, as the bare bands' conductivity masses, averaged over each edge's carriers at 300 K", "program": "The DFT code and BoltzTraP2 26.3.1"}, "notes": ["A carrier's mass is the harmonic mean over directions.", "The distance to the next band is the least at one k-point, among the states within 0.1 eV of the edge.", "A density-of-states mass gives the effective density of states at 300 K, and can lie under the conductivity mass where a band isn't parabolic.", "Values are capped at 50 mₑ. A heavier mass is only rough, and the interpolation's noise can make it far too light.", "Coordinates of k are in the reciprocal axes of the conventional cell.", "The remaining notes are on the crystal's structure and ground state.", "In a crystal of molecules, the gap in r²SCAN+rVV10 was typically 35 to 45% narrower than by G₀W₀ in our tests."], "structure": {"cell": {"a": 8.561, "b": 9.576, "c": 10.354, "alpha": 105.56, "beta": 108.34, "gamma": 106.46}, "sites": [["C", "2i", 0.0011, 0.2755, 0.353], ["C", "2i", 0.0337, 0.1099, 0.8074], ["C", "2i", 0.0814, 0.406, 0.6233], ["C", "2i", 0.0903, 0.1674, 0.9605], ["C", "2i", 0.104, 0.6779, 0.4178], ["C", "2i", 0.1318, 0.5938, 0.1759], ["C", "2i", 0.1578, 0.9904, 0.2953], ["C", "2i", 0.1558, 0.1503, 0.7468], ["C", "2i", 0.2266, 0.7751, 0.5615], ["C", "2i", 0.2691, 0.2659, 0.0536], ["C", "2i", 0.3101, 0.8835, 0.8294], ["C", "2i", 0.31, 0.4359, 0.5245], ["C", "2i", 0.3308, 0.2516, 0.8433], ["C", "2i", 0.3723, 0.7804, 0.4285], ["C", "2i", 0.3922, 0.3109, 0.9956], ["H", "2i", -0.0179, 0.383, 0.8815], ["H", "2i", 0.0047, 0.8636, -0.0069], ["H", "2i", 0.1152, 0.106, 0.6282], ["H", "2i", 0.2379, 0.6316, 0.1408], ["H", "2i", 0.0884, 0.4679, 0.1539], ["H", "2i", 0.2528, 0.9435, 0.8941], ["H", "2i", 0.311, 0.3084, 0.1722], ["H", "2i", 0.3249, 0.5071, 0.4595], ["H", "2i", 0.3891, 0.5084, 0.6418], ["H", "2i", 0.4278, 0.9695, 0.8331], ["H", "2i", 0.3965, 0.0626, 0.3053], ["H", "2i", 0.3516, 0.3399, 0.4901], ["H", "2i", 0.3468, 0.7996, 0.8726], ["H", "2i", 0.4806, 0.8086, 0.395], ["H", "2i", 0.4683, 0.6101, 0.9339], ["O", "2i", 0.052, 0.2622, 0.2543], ["O", "2i", 0.1959, 0.5004, 0.7471], ["O", "2i", 0.2091, 0.0554, 0.429], ["O", "2i", 0.2673, -0.0016, 0.2286], ["N", "2i", 0.1227, 0.3683, 0.5004], ["N", "2i", 0.1772, 0.7989, 0.6759], ["N", "2i", 0.2016, 0.6832, 0.3342], ["N", "2i", 0.3935, 0.8379, 0.5685], ["F", "2i", 0.4495, 0.2968, 0.786]], "relaxed_in": "r²SCAN+rVV10", "starting_structure": "a measured one from the Crystallography Open Database"}, "values": {"electron_mass_mₑ": 3.2, "electron_masses_by_direction_mₑ": {"at 23° from [111]": 2.1, "at 11° from c": 3.8, "at 8° from [1−10]": 5.2}, "electron_density_of_states_mass_mₑ": 2.8, "effective_density_of_conduction_states_at_300_K_per_cm3": 1.2e+20, "conduction_bottom_at": "zone-boundary point k = (−0.5, 0.5, 0.5)", "distance_to_the_next_conduction_band_eV": 0.16, "hole_mass_mₑ": 22, "hole_masses_by_direction_mₑ": {"at 9° from [101]": 13, "at 12° from the normal to the ac plane": 27, "at 22° from [10−1]": "over 50"}, "hole_density_of_states_mass_mₑ": 11, "effective_density_of_valence_states_at_300_K_per_cm3": 8.7e+20, "valence_top_at": "zone-boundary point k = (0, 0, 0.5)", "distance_to_the_next_valence_band_eV": 0.01}, "ground_state": {"method": "r²SCAN+rVV10", "program": "dft", "energy_above_hull_meV_per_atom": 214, "magnetic_order": "none"}, "notes_on_the_results": {"notes": ["Holes, whose edge lies at the zone-boundary point k = (0, 0, 0.5): 13.1 mₑ at 9° from [101], 26.8 at 12° from the normal to the ac plane and 50 at 22° from [10−1], with a harmonic mean of 22.4. Their density-of-states mass, with all bands and valleys, is 10.6 mₑ. At the edge's own wavevector, the next band lies 0.12 eV lower. Among the states within 0.1 eV of the edge, that vertical distance falls to about 0.01 eV.", "The remaining notes are on the crystal's structure and ground state.", "Its volume ends 8% smaller than in the measured structure from which it began. The calculation leaves out thermal and zero-point expansion."], "on_the_method": {"known_error": "We have no test on crystals of molecules or on bands as narrow as its electrons' and holes', whose masses depend strongly on the functional, and whose real carriers often hop as small polarons."}}, "run_times": {"this_property": ["r²SCAN+rVV10 single point with band energies, 5 runs (78 atoms, 18 k-points): from 14 s (bands at 42 k-points) to 3.5 min (bands at 320 k-points) on 16 vCPUs, summing to 9.3 min.", "BoltzTraP2, band interpolation and Boltzmann transport (78 atoms, 5 bands, 346 irreducible k-points): 3 s on 4 vCPUs (AMD EPYC).", "Together these used 2.5 vCPU-hours."]}}